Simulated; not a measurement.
{"formula": "Li7N2At", "space_group": "R3m", "property": "refractive index and optical absorption", "method": {"name": "r²SCAN by independent particles, moved to HSE06's gap, without excitons, local fields, phonons or spin–orbit coupling", "program": "dft", "known_error": "In our tests on 54 crystals with direct gaps over 1.2 eV, it missed the refractive index measured below the gap by 3% on average, while Abbe numbers were about a quarter too high, and absorption near the edge was often only half the measured."}, "notes": ["The onsets share the error of HSE06's gap. In our tests on 150 semiconductors to which it gave 1 to 4 eV, HSE06 missed the measured gap by 0.3 eV on average, and was up to about 1 eV too narrow in ionic ones.", "The remaining notes are on the crystal's structure and ground state.", "Nearly all the compounds of At from which the hull is built are copies of like elements' compounds, so a missing competing phase is likelier than usual.", "Spin–orbit coupling, left out unless a result names it, is strong in At. In our r²SCAN tests it raised four astatides' formation energies by 0.2 eV per At atom, lowered KAtF₄'s by as much, and narrowed the astatides' gaps by up to 0.9 eV.", "The gap in r²SCAN is typically 20 to 30% too narrow, by our tests."], "caution": "Some of these results are doubtful; see the notes after them.", "values": {"refractive_index_at_long_wavelengths": 2.2, "electronic_permittivity": 4.82, "refractive_index_at_589_nm": 2.37, "refractive_index_at_589_nm_by_polarisation": {"across c": 2.35, "along c": 2.39}, "birefringence_at_long_wavelengths": 0.032, "birefringence_at_589_nm": 0.036, "abbe_number": null, "onset_of_direct_absorption_at_1_per_μm_eV": 2.51, "onset_above_band_gap_eV": 0.1, "onset_of_direct_absorption_at_10_per_μm_eV": 3.44, "direct_absorption_at_589_nm_per_μm": 0, "efficiency_of_an_ideal_solar_cell_0.5_μm_thick_by_direct_absorption_percent": 11.3}, "structure": {"cell": {"a": 7.337, "c": 18.078}, "sites": [["Li", "3a", 0, 0, 0], ["Li", "3a", 0, 0, 0.1137], ["Li", "9b", 0.1154, 0.8846, 0.4113], ["Li", "9b", 0.1406, 0.8594, 0.1758], ["Li", "9b", 0.1733, 0.8267, 0.7247], ["Li", "9b", 0.2128, 0.7872, 0.9611], ["N", "3a", 0, 0, 0.2257], ["N", "9b", 0.1538, 0.8462, 0.0628], ["At", "3a", 0, 0, 0.6015], ["At", "3a", 0, 0, 0.8416]], "relaxed_in": "r²SCAN", "starting_structure": "a guess, made by putting other elements into another crystal's structure, with its cell estimated from like compounds, by learned potentials and a fit to DFT's volumes"}, "ground_state": {"method": "r²SCAN", "program": "dft", "energy_above_hull_meV_per_atom": 0, "magnetic_order": "none"}, "notes_on_the_results": {"notes": ["Every transition is moved up by 0.46 eV, which makes the least direct gap 2.44 eV, as in HSE06. The band gap in HSE06 is 2.41 eV, and without phonons nothing is absorbed between the two.", "The transition across r²SCAN's least direct gap, at Γ, is allowed: its Kane energy 2|p|²/m is 2.44 eV, as a mean over polarisations (2.7 across c and 2.0 along c). That is summed over the 3 transitions within about 0.03 eV of the lowest.", "Up to 9 eV, the mean ε₂, smoothed by 0.1 eV, has peaks of 6.6 at 5.0 eV, 5.6 at 5.9 eV, 7.0 at 6.5 eV and 4.3 at 8.0 eV.", "The mean index rises by 0.1916 from 656 to 486 nm, for an Abbe number of 7.1, which doesn't count, since the crystal absorbs at or near those wavelengths.", "Sunlight (AM1.5G) offers 7.4 mA/cm² above the band gap of 2.41 eV, of which a film 500 nm thick on a mirror, with no reflection at its front, absorbs 5.9. With only the radiative loss of a perfect absorber with that gap, a film's efficiency would be 11.3%.", "Spin–orbit coupling, which is left out, narrows the least direct gap by 0.16 eV, and may move the onsets by as much.", "The remaining notes are on the crystal's structure and ground state.", "The crystal's relaxation began in space group Cm with 20 atoms in the primitive cell, and ended within 0.03 Å of the higher symmetry of space group R3m."]}, "run_times": {"this_property": ["HSE06 single point with band energies (20 atoms, 3×3×3 k-mesh, bands at 7 k-points): 92 s on 16 vCPUs (Intel Xeon).", "r²SCAN single point with independent-particle optics, 2 runs (20 atoms, 72 k-points): 50 s (1 k-point for the optics, 29 empty bands) and 13 min (61 empty bands, k·p interpolation between the k-points) on 4 vCPUs (Intel Xeon).", "Together these used 81 vCPU-minutes."]}}